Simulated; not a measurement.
{"formula": "BaLa2In2Se7", "space_group": "Pbam", "property": "relaxed structure and ground state", "method": {"name": "revPBE", "program": "dft", "in_general": "The crystal is relaxed with density functional theory in a plane-wave PAW code, using revPBE, a GGA functional, with spin. DFT starts from a learned potential's guess (PET-MAD or PET-OMat) where that lies near the starting structure, and from the starting structure too where the guess goes far. A few collinear magnetic orders are tried wherever a moment survives, and the relaxation keeps the starting symmetry unless such an order lowers it. All this is at 0 K, for perfectly ordered crystals, without zero-point energy, spin–orbit coupling, a Hubbard U or long-range dispersion forces."}, "values": {"volume_Å3_per_atom": 29.24, "density_g_per_cm3": 5.67, "formation_energy_eV_per_atom": -1.398, "band_gap_eV": 0.86, "least_direct_gap_eV": 0.86, "magnetic_order": "none"}, "structure": {"cell": {"a": 12.424, "b": 13.234, "c": 4.268}, "sites": [["Ba", "2a", 0, 0, 0], ["La", "4g", 0.1167, 0.358, 0], ["In", "4h", 0.2139, 0.6219, 0.5], ["Se", "2d", 0, 0.5, 0.5], ["Se", "4g", 0.1401, 0.7165, 0], ["Se", "4h", 0.0814, 0.196, 0.5], ["Se", "4h", 0.2133, 0.936, 0.5]], "relaxed_in": "revPBE", "starting_structure": "a calculated one from the Open Quantum Materials Database", "before_relaxation": {"space_group": "Pbam", "cell": {"a": 12.231, "b": 13.044, "c": 4.237}, "sites": [["Ba", "2a", 0, 0, 0], ["La", "4g", 0.117, 0.3579, 0], ["In", "4h", 0.215, 0.6214, 0.5], ["Se", "2d", 0, 0.5, 0.5], ["Se", "4g", 0.1415, 0.7184, 0], ["Se", "4h", 0.0779, 0.1959, 0.5], ["Se", "4h", 0.2113, 0.9338, 0.5]]}}, "notes_on_the_results": {"notes": ["Relaxed BaLa₂In₂Se₇: space group Pbam, 24 atoms in the primitive cell, 29.24 Å³ per atom, 5.67 g/cm³", "Neighbours: Ba has 10 Se (8 at 3.51 and 2 at 4.14 Å). La has 8 Se at 3.06 to 3.56 Å. In has 5 Se (4 at 2.62 to 2.73 and 1 at 3.11 Å). Se1 has 2 In at 3.11 Å and 4 La at 3.19 Å. Se2 has 2 In at 2.64 Å (108° apart), 2 La at 3.34 and 3.56 Å and 1 Ba at 4.14 Å. Se3 and Se4 have 1 In at 2.62 to 2.73 Å, 2 La at 3.06 to 3.17 Å and 2 Ba at 3.51 Å.", "Formation energy: −1.398 eV per atom, from bcc Ba (space group Im-3m), double hcp La (space group P6_3/mmc), tetragonal In (space group I4/mmm) and trigonal Se (space group P3_121).", "Magnetism: no moments survive from a start with parallel spins.", "Band gap (revPBE): 0.86 eV, direct, at Γ."]}, "run_times": {"this_calculation": ["The learned potential PET-MAD, first guess at the structure, which DFT may not use (24 atoms): 11 s on 4 vCPUs (AMD EPYC).", "revPBE single point, 3 runs (24 atoms): from 60 s (81 k-points) to 86 s (64 k-points) on 4 vCPUs (Intel Xeon), summing to 3.8 min.", "revPBE relaxation (24 atoms, 32 k-points, 7 steps): 67 s on 16 vCPUs (Intel Xeon).", "revPBE single point with band energies (24 atoms, 32 k-points, bands at 70 k-points): 33 s on 16 vCPUs (AMD EPYC).", "revPBE single point with band energies (24 atoms, 32 k-points, bands at 4 k-points): 37 s on 4 vCPUs (Intel Xeon).", "Together these used 45 vCPU-minutes."]}}